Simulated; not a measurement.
{"formula": "Ti2Sn", "space_group": "Pnma", "property": "Bader charges", "method": {"name": "r²SCAN, with Bader's analysis of the density", "program": "our DFT code", "known_error": "In our tests on over 100 crystals, our DFT code's and VASP's mean charges of an element differed by 0.01 e in the median, and by about 0.3 e at most, in perchlorates, where our DFT code's match a calculation with all the electrons."}, "notes": ["A Bader charge is not an oxidation state: in a salt it's usually smaller, and in an alloy it also counts how the atoms share the space.", "Our own script averages the atoms' charges, and gives any maximum of the density on a bond between two like atoms of a non-metal or metalloid to those atoms.", "Electrons between the atoms, as in an electride, count as an atom's unless the density has a maximum there.", "The values leave out spin–orbit coupling.", "The remaining notes are on the crystal's structure and ground state.", "r²SCAN can give a metal moments that are too large, or that the real one lacks, and can choose the wrong order."], "caution": "The crystal's structure or ground state is in some doubt; see the notes after the results.", "values": {"mean_charges_e": {"Ti": 0.78, "Sn": -1.56}, "mean_basin_volumes_Å3": {"Ti": 13.9, "Sn": 27.5}}, "structure": {"cell": {"a": 5.614, "b": 4.556, "c": 8.664}, "sites": [["Ti", "4c", 0.1256, 0.25, 0.1968], ["Ti", "4c", 0.1508, 0.25, 0.5325], ["Sn", "4c", 0.1696, 0.25, 0.8644]], "relaxed_in": "r²SCAN", "starting_structure": "a calculated one from the Alexandria database"}, "ground_state": {"method": "r²SCAN", "program": "our DFT code", "energy_above_hull_meV_per_atom": 0, "magnetic_order": "antiferromagnetic", "kind_of_order_is_decided_in_this_method": false}, "notes_on_the_results": {"notes": ["The remaining notes are on the crystal's structure and ground state.", "The magnetic order is undecided, since the lowest states are too close to rank with confidence."]}, "run_times": {"this_property": ["Our DFT code, r²SCAN single point with Bader charges (12 atoms, 384 k-points, spin-polarised): 77 s on 16 vCPUs (AMD EPYC)."]}}